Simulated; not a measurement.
{"formula": "LaCrS3", "space_group": "Pnma", "property": "effective masses", "method": {"name": "r²SCAN without spin–orbit coupling or phonons, as the bare bands' conductivity masses, averaged over each edge's carriers at 300 K", "program": "The DFT code and BoltzTraP2 26.3.1", "known_error": "We have no test on magnets, whose masses depend strongly on the functional."}, "notes": ["A carrier's mass is the harmonic mean over directions.", "The distance to the next band is the least at one k-point, among the states within 0.1 eV of the edge.", "The moments are held in their order, which a real crystal may have lost at 300 K. Another order, even of nearly the same energy, can halve or double a heavy mass.", "The remaining notes are on the crystal's structure and ground state.", "r²SCAN can choose the wrong magnetic order, or give one to a crystal that really has none."], "caution": "The crystal's structure or ground state is in some doubt; see the notes after the results.", "values": {"electron_mass_mₑ": 0.59, "electron_masses_by_direction_mₑ": {"along b": 0.4, "along a": 0.66, "along c": 0.93}, "electron_density_of_states_mass_mₑ": 0.61, "effective_density_of_conduction_states_at_300_K_per_cm3": 1.2e+19, "conduction_bottom_at": "Γ", "distance_to_the_next_conduction_band_of_its_spin_eV": 0.31, "hole_mass_mₑ": 0.53, "hole_masses_by_direction_mₑ": {"along b": 0.36, "along a": 0.44, "along c": 1.7}, "hole_density_of_states_mass_mₑ": 0.59, "effective_density_of_valence_states_at_300_K_per_cm3": 1.1e+19, "valence_top_at": "Γ", "distance_to_the_next_valence_band_of_its_spin_eV": 0.12}, "structure": {"cell": {"a": 7.838, "b": 3.817, "c": 13.259}, "sites": [["La", "4c", 0.0881, 0.25, 0.1705], ["Cr", "4c", 0.3454, 0.25, 0.9475], ["S", "4c", 0.198, 0.25, 0.7896], ["S", "4c", 0.3337, 0.25, 0.5043], ["S", "4c", 0.4833, 0.25, 0.1076]], "relaxed_in": "r²SCAN", "starting_structure": "a calculated one from the Materials Project"}, "ground_state": {"method": "r²SCAN", "program": "dft", "energy_above_hull_meV_per_atom": 0, "magnetic_order": "antiferromagnetic"}, "notes_on_the_results": {"notes": ["The remaining notes are on the crystal's structure and ground state.", "Without a U, the gap in r²SCAN of a compound with moments on an open d shell can be several times too narrow."]}, "run_times": {"this_property": ["r²SCAN single point with band energies, 6 runs (20 atoms, 120 k-points, spin-polarised): from 52 s (bands at 71 k-points) to 3.3 min (bands at 125 k-points) on 16 vCPUs, summing to 14 min.", "BoltzTraP2, band interpolation and Boltzmann transport (20 atoms, 8 bands, 331 irreducible k-points): 12 s on 4 vCPUs (AMD EPYC).", "Together these used 3.6 vCPU-hours."]}}